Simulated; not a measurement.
{"formula": "Ca2GeP2", "space_group": "Cmc2_1", "property": "elastic stiffness", "method": {"name": "r²SCAN, from the stresses under strains of about 1% with the atoms relaxed, at 0 K", "program": "dft", "known_error": "In our tests of r²SCAN on semiconductors and insulators without moments, the bulk modulus was typically 6% from the measured one (167 crystals), and the shear modulus 4%, mostly too high (57)."}, "notes": ["The constants are the independent ones, in Voigt's notation, with x along a and y in the plane of a and b."], "caution": "The crystal's structure or ground state is in some doubt; see the notes after the results.", "values": {"bulk_modulus_GPa": null, "shear_modulus_GPa": null, "young_modulus_GPa": null, "poisson_ratio": null, "elastically_stable": false, "elastic_constants_GPa": {"C11": 117, "C12": 38.1, "C13": 22.2, "C22": 101, "C23": 30.8, "C33": 99.7, "C44": 31.0, "C55": 32.8, "C66": -22.7}, "density_g_per_cm3": 3.17}, "structure": {"cell": {"a": 3.809, "b": 19.024, "c": 6.204}, "sites": [["Ca", "4a", 0, 0.0357, 0], ["Ca", "4a", 0, 0.1952, 0.2978], ["Ge", "4a", 0, 0.3883, 0.1929], ["P", "4a", 0, 0.1872, 0.7817], ["P", "4a", 0, 0.4192, 0.8246]], "relaxed_in": "r²SCAN", "starting_structure": "a calculated one from the Alexandria database"}, "ground_state": {"method": "r²SCAN", "program": "dft", "energy_above_hull_meV_per_atom": 89, "magnetic_order": "none"}, "notes_on_the_results": {"notes": ["The crystal is mechanically unstable, and has no moduli: the strain ε₆ lowers its energy.", "The remaining notes are on the crystal's structure and ground state.", "Another structure of this formula, one built by analogy with a form of Ba₂GeP₂, in space group P2_1/c, lies 30 meV per atom below the crystal.", "In r²SCAN, a gap as narrow as this crystal's is often half the real one, or less."]}, "run_times": {"this_property": ["r²SCAN relaxation in a fixed cell for the elastic constants, 7 runs (10 atoms, 288 k-points): from 17 s (3 steps) to 37 s (5 steps) on 16 vCPUs (AMD EPYC), summing to 3.5 min.", "r²SCAN single point for the elastic constants (10 atoms, 288 k-points): 27 s on 4 vCPUs (AMD EPYC).", "Together these used 59 vCPU-minutes."]}}